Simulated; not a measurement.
{"formula": "YSc5Ni4", "space_group": "P4/mmm", "property": "Bader charges", "method": {"name": "r²SCAN, with Bader's analysis of the density", "program": "our DFT code", "known_error": "In our tests on over 100 crystals, our DFT code's and VASP's mean charges of an element differed by 0.01 e in the median, and by about 0.3 e at most, in perchlorates, where our DFT code's match a calculation with all the electrons."}, "notes": ["Sites are numbered by element in the order of the structure's list, and are given only where an element's atoms differ by 0.05 e or more.", "A Bader charge is not an oxidation state: in a salt it's usually smaller, and in an alloy it also counts how the atoms share the space.", "Our own script averages the atoms' charges, and gives any maximum of the density on a bond between two like atoms of a non-metal or metalloid to those atoms.", "Electrons between the atoms, as in an electride, count as an atom's unless the density has a maximum there."], "structure": {"cell": {"a": 3.176, "c": 17.992}, "sites": [["Y", "1a", 0, 0, 0], ["Sc", "1d", 0.5, 0.5, 0.5], ["Sc", "2h", 0.5, 0.5, 0.1553], ["Sc", "2h", 0.5, 0.5, 0.3268], ["Ni", "2g", 0, 0, 0.2392], ["Ni", "2g", 0, 0, 0.4136]], "relaxed_in": "r²SCAN", "starting_structure": "a calculated one from the Alexandria database"}, "values": {"mean_charges_e": {"Y": 0.02, "Sc": 1.31, "Ni": -1.64}, "charges_of_unlike_sites_e": {"Sc1": 1.49, "Sc2": 1.04, "Sc3": 1.49, "Ni1": -1.78, "Ni2": -1.5}, "mean_basin_volumes_Å3": {"Y": 29.7, "Sc": 12.9, "Ni": 21.8}}, "ground_state": {"method": "r²SCAN", "program": "our DFT code", "energy_above_hull_meV_per_atom": 40, "magnetic_order": "none"}, "run_times": {"this_property": ["Our DFT code, r²SCAN single point with Bader charges (10 atoms, 484 k-points): 34 s on 4 vCPUs (AMD EPYC)."]}}